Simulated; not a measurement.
{"material": "amorphous Ba₂Ta₂O₇ on Si", "family": "amorphous insulators on silicon, germanium and other cubic channels", "design": {"channel": "Si", "host": "Ta", "guest": "Ba", "share": 0.5, "nitrogen": 0}, "what": "one cell of amorphous Ba₂Ta₂O₇", "formula": "Ba18Ta18O63", "method": "Quenched from the melt with the learned potential PET-MAD, which also gave the vibrations, and relaxed with its cell in r²SCAN (our DFT code). The gap with vibrations is from one snapshot, so its difference from the gap at rest is noisy. A gap is at Γ. It passes over one filled level for every 20 anions, and up to as many empty ones that are spread over fewer than ten atoms. The optical permittivity is from r²SCAN in VASP.", "check_against_measurements": {"summary": "This method failed its check, against internal photoemission from one group on 12 channels and photoemission from seven groups on silicon. Between channels, a change in the insulator's conduction edge over the channel's valence edge was 0.68 eV off (root mean square), where 0.5 was allowed and predicting no change gives 0.70. A change of insulator was 0.69 eV off for electrons, against 0.64, and 0.87 for holes, against 0.92. Without silica, both were about twice as far off as predicting no change. Against internal photoemission, the conduction edges of insulators other than silica lay 0.5 eV too low on silicon, on average, and 0.5 eV too high on germanium. Barriers for holes were 0.7 eV too high on average, and Al₂O₃'s and HfO₂'s on silicon 0.9 to 2.3 eV too high. Nine of the alloy channels weren't compared, SiGe among them. The channel's gap, which the barrier for electrons subtracts, is unchecked, as are the density, the permittivity and the bonds.", "properties": {}}, "caveats": ["By our own rule, a cell is partly crystallised if its cations' strongest Bragg peak is over half a perfect crystal's. Glassy ones have 0.15 to 0.4 of it, and some lie between.", "The hybrid's gaps of these glasses can miss those of real films by about 2 eV either way. Silica's is 9.9 eV against a measured 8.9 (Afanas'ev and Stesmans, 2000)."], "quench_ps": 14.1, "partly_crystallised": false, "density_g_cm3": 6.305, "optical_permittivity_zz": 3.366, "gap_ev": {"r2scan": 4.498, "hse06": 5.57, "dielectric_dependent_pbe0": 6.774, "dielectric_dependent_pbe0_with_vibrations": 6.775}, "cations": {"Ba": {"anions_around": 7.167, "median_bond_angstrom": 2.775}, "Ta": {"anions_around": 4.889, "median_bond_angstrom": 1.915}}, "largest_force_left_ev_angstrom": 0.044, "structure_from_learned_potential": {"lattice_angstrom": [[12.176, 0.0, 0.0], [0.0, 12.176, 0.0], [0.0, 0.0, 12.176]], "sites_fractional": [["Ta", 0.8922, 0.8587, 0.3429], ["Ta", 0.0907, 0.7563, 0.2023], ["O", 0.7957, 0.52, 0.0873], ["Ba", 0.2032, 0.5721, 0.3959], ["Ba", 0.8828, 0.8348, 0.0033], ["O", 0.2008, 0.6443, 0.9379], ["Ta", 0.8149, 0.0893, 0.5405], ["Ba", 0.6225, 0.871, 0.2078], ["O", 0.4634, 0.3062, 0.0912], ["O", 0.6977, 0.9873, 0.5559], ["Ta", 0.3727, 0.9586, 0.0335], ["O", 0.2273, 0.0019, 0.3681], ["O", 0.3649, 0.468, 0.2856], ["Ba", 0.8366, 0.1439, 0.1968], ["O", 0.0838, 0.2591, 0.3772], ["O", 0.0964, 0.8134, 0.0554], ["O", 0.902, 0.9497, 0.4715], ["Ta", 0.9555, 0.3378, 0.4114], ["O", 0.4688, 0.9514, 0.3517], ["O", 0.5052, 0.7163, 0.311], ["Ba", 0.0926, 0.0828, 0.5002], ["Ta", 0.3712, 0.4189, 0.126], ["O", 0.6736, 0.0681, 0.7966], ["O", 0.1812, 0.9269, 0.6091], ["O", 0.6897, 0.3989, 0.9143], ["O", 0.7013, 0.9434, 0.0072], ["O", 0.3883, 0.1766, 0.3073], ["O", 0.0405, 0.1989, 0.9014], ["Ba", 0.682, 0.3851, 0.5129], ["O", 0.0552, 0.3618, 0.7268], ["Ta", 0.2305, 0.7815, 0.6045], ["O", 0.6112, 0.616, 0.5769], ["Ba", 0.3773, 0.3208, 0.4671], ["O", 0.6424, 0.5122, 0.3338], ["Ba", 0.2069, 0.1647, 0.2104], ["Ta", 0.5034, 0.5659, 0.3065], ["Ta", 0.1445, 0.7764, 0.9001], ["Ta", 0.3218, 0.8955, 0.3325], ["O", 0.0483, 0.8174, 0.3471], ["Ba", 0.9545, 0.866, 0.6782], ["O", 0.0175, 0.0623, 0.0955], ["O", 0.0061, 0.7379, 0.8474], ["Ta", 0.1973, 0.3352, 0.6848], ["Ta", 0.6914, 0.6334, 0.7248], ["Ba", 0.8593, 0.575, 0.2775], ["Ta", 0.7883, 0.5093, 0.9375], ["O", 0.0606, 0.9509, 0.872], ["O", 0.8943, 0.344, 0.5531], ["O", 0.003, 0.4852, 0.4187], ["O", 0.2437, 0.7804, 0.2499], ["O", 0.2276, 0.1965, 0.626], ["O", 0.5329, 0.6148, 0.766], ["O", 0.2758, 0.3551, 0.8114], ["O", 0.7829, 0.7618, 0.3778], ["O", 0.6226, 0.0816, 0.2368], ["O", 0.7043, 0.1799, 0.0095], ["Ta", 0.6365, 0.0632, 0.9452], ["Ba", 0.6541, 0.361, 0.1598], ["O", 0.715, 0.1909, 0.6106], ["O", 0.7693, 0.5067, 0.702], ["Ta", 0.0901, 0.0719, 0.963], ["O", 0.4755, 0.851, 0.0558], ["O", 0.5198, 0.1179, 0.5061], ["O", 0.482, 0.1736, 0.7253], ["O", 0.853, 0.353, 0.2974], ["O", 0.5067, 0.5315, 0.1518], ["O", 0.9182, 0.0834, 0.6511], ["O", 0.2881, 0.8696, 0.9428], ["O", 0.4724, 0.4192, 0.6479], ["O", 0.8276, 0.9502, 0.2425], ["O", 0.7347, 0.6486, 0.8817], ["O", 0.8704, 0.1655, 0.4184], ["O", 0.2435, 0.0808, 0.9884], ["O", 0.9222, 0.4631, 0.8864], ["O", 0.4991, 0.9539, 0.6696], ["O", 0.4781, 0.0599, 0.9625], ["O", 0.7681, 0.7511, 0.6731], ["Ba", 0.4815, 0.3401, 0.8615], ["Ba", 0.134, 0.4385, 0.9561], ["O", 0.9265, 0.7638, 0.1937], ["O", 0.3147, 0.8063, 0.4661], ["O", 0.2241, 0.7901, 0.7626], ["O", 0.2303, 0.3577, 0.1297], ["Ba", 0.3143, 0.0357, 0.7507], ["O", 0.4429, 0.5428, 0.4619], ["Ba", 0.8675, 0.2631, 0.7809], ["Ba", 0.58, 0.8229, 0.506], ["Ta", 0.5783, 0.0826, 0.6518], ["Ba", 0.4185, 0.6757, 0.9419], ["O", 0.3463, 0.6642, 0.6332], ["O", 0.5835, 0.2709, 0.3606], ["O", 0.0912, 0.6085, 0.2098], ["O", 0.3572, 0.4862, 0.9905], ["Ba", 0.9766, 0.5333, 0.6412], ["O", 0.226, 0.4371, 0.5746], ["O", 0.3274, 0.9732, 0.1776], ["Ta", 0.466, 0.5667, 0.6179], ["Ta", 0.5254, 0.1286, 0.346], ["O", 0.1074, 0.7028, 0.5716]]}, "structure_after_r2scan": {"lattice_angstrom": [[11.607, -0.222, 0.099], [-0.222, 12.342, -0.434], [0.099, -0.434, 12.405]], "sites_fractional": [["Ta", 0.8999, 0.849, 0.3412], ["Ta", 0.0723, 0.7305, 0.1671], ["O", 0.7771, 0.4803, 0.0946], ["Ba", 0.1837, 0.6134, 0.3888], ["Ba", 0.8583, 0.7984, 0.9633], ["O", 0.2099, 0.6144, 0.8711], ["Ta", 0.8454, 0.0823, 0.5357], ["Ba", 0.6247, 0.8813, 0.2062], ["O", 0.4219, 0.2855, 0.1536], ["O", 0.7352, 0.9725, 0.5865], ["Ta", 0.3776, 0.9411, 0.016], ["O", 0.1775, 0.9748, 0.3188], ["O", 0.3412, 0.4956, 0.2854], ["Ba", 0.8458, 0.1354, 0.2056], ["O", 0.1115, 0.286, 0.3848], ["O", 0.0835, 0.7761, 0.0217], ["O", 0.9304, 0.9437, 0.4664], ["Ta", 0.9669, 0.3445, 0.4207], ["O", 0.4498, 0.9444, 0.3404], ["O", 0.5228, 0.7153, 0.3019], ["Ba", 0.1324, 0.0999, 0.4832], ["Ta", 0.3529, 0.4153, 0.1408], ["O", 0.7028, 0.0789, 0.8044], ["O", 0.2254, 0.9647, 0.6023], ["O", 0.7146, 0.3622, 0.8878], ["O", 0.7219, 0.9578, 0.0099], ["O", 0.3499, 0.1448, 0.3679], ["O", 0.0567, 0.1952, 0.893], ["Ba", 0.681, 0.3776, 0.5251], ["O", 0.0759, 0.3892, 0.7399], ["Ta", 0.2368, 0.8145, 0.6004], ["O", 0.5955, 0.6445, 0.602], ["Ba", 0.3457, 0.3456, 0.4372], ["O", 0.6361, 0.5049, 0.3502], ["Ba", 0.2258, 0.1602, 0.1964], ["Ta", 0.5029, 0.5693, 0.311], ["Ta", 0.1512, 0.7482, 0.8745], ["Ta", 0.2969, 0.8861, 0.3052], ["O", 0.0406, 0.7643, 0.327], ["Ba", 0.9397, 0.8773, 0.6812], ["O", 0.0307, 0.0873, 0.0966], ["O", 0.006, 0.7233, 0.8126], ["Ta", 0.2252, 0.3727, 0.6964], ["Ta", 0.6667, 0.6342, 0.7429], ["Ba", 0.851, 0.5635, 0.2803], ["Ta", 0.7756, 0.4903, 0.9479], ["O", 0.9955, 0.9554, 0.8824], ["O", 0.913, 0.3519, 0.5631], ["O", 0.0012, 0.4961, 0.4245], ["O", 0.2382, 0.7634, 0.2127], ["O", 0.2413, 0.2519, 0.6035], ["O", 0.4958, 0.5981, 0.7734], ["O", 0.2921, 0.3309, 0.8179], ["O", 0.7794, 0.7631, 0.3815], ["O", 0.6098, 0.0915, 0.2554], ["O", 0.702, 0.184, 0.033], ["Ta", 0.6511, 0.067, 0.9489], ["Ba", 0.6367, 0.3277, 0.1942], ["O", 0.7427, 0.185, 0.605], ["O", 0.7561, 0.5195, 0.7011], ["Ta", 0.0789, 0.0675, 0.9552], ["O", 0.4966, 0.8513, 0.0391], ["O", 0.5584, 0.0721, 0.5072], ["O", 0.5202, 0.1912, 0.7166], ["O", 0.8473, 0.3446, 0.3187], ["O", 0.5111, 0.5106, 0.1626], ["O", 0.957, 0.0948, 0.6378], ["O", 0.2942, 0.8247, 0.9475], ["O", 0.4784, 0.4284, 0.6204], ["O", 0.8339, 0.9481, 0.2589], ["O", 0.6817, 0.6082, 0.9069], ["O", 0.9031, 0.1615, 0.4195], ["O", 0.2413, 0.0442, 0.9606], ["O", 0.9233, 0.4974, 0.8961], ["O", 0.5048, 0.9659, 0.6876], ["O", 0.4851, 0.0499, 0.9526], ["O", 0.7562, 0.759, 0.7544], ["Ba", 0.5057, 0.3766, 0.8274], ["Ba", 0.1235, 0.4283, 0.9649], ["O", 0.9096, 0.7582, 0.1724], ["O", 0.2869, 0.8125, 0.4377], ["O", 0.2077, 0.828, 0.7556], ["O", 0.2019, 0.361, 0.1418], ["Ba", 0.3248, 0.0904, 0.7547], ["O", 0.4312, 0.5675, 0.4612], ["Ba", 0.8873, 0.2624, 0.7691], ["Ba", 0.5562, 0.8309, 0.5063], ["Ta", 0.6098, 0.0767, 0.664], ["Ba", 0.4283, 0.6564, 0.9718], ["O", 0.366, 0.7219, 0.6182], ["O", 0.5479, 0.2649, 0.3929], ["O", 0.0705, 0.5853, 0.1619], ["O", 0.3549, 0.4636, 0.0015], ["Ba", 0.9828, 0.5545, 0.6655], ["O", 0.2701, 0.5051, 0.6297], ["O", 0.3334, 0.9669, 0.1582], ["Ta", 0.4363, 0.5753, 0.6181], ["Ta", 0.5076, 0.1145, 0.3733], ["O", 0.1014, 0.736, 0.5721]]}, "run_times": ["r²SCAN and HSE06 on the channel's crystal in our DFT code (8 atoms): 26 s on 16 vCPUs (Intel Xeon).", "melt, quench and vibrations of the glass with PET-MAD, 6 runs (99 atoms): 1,516 to 2,154 s each on 4 vCPUs (AMD EPYC).", "r²SCAN relaxation of the glass in our DFT code, 6 runs (99 atoms): 281 to 821 s each on 16 vCPUs (AMD EPYC, Intel Xeon).", "levels of the glass in our DFT code, once with HSE06 and twice with dielectric-dependent PBE0, 6 runs (99 atoms): 267 to 786 s each on 16 vCPUs (AMD EPYC, Intel Xeon).", "melt and quench of the insulator on the channel with PET-MAD, 10 runs (203 atoms): 536 to 1,494 s each on 16 vCPUs (AMD EPYC, Intel Xeon).", "r²SCAN relaxation of the stack in our DFT code, 10 runs (203 atoms): 139 to 433 s each on 16 vCPUs (AMD EPYC, Intel Xeon)."]}